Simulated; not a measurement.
{"formula": "CsFe(SO4)2", "space_group": "P-3m1", "property": "magnetic ground state among collinear orders", "method": {"name": "r²SCAN+U (U = 2.5 eV on Fe)", "program": "dft", "known_error": "On oxides and halides with a U in our tests, it told rightly whether a magnet has a net moment or is an antiferromagnet in 158 of 184, missed measured ordered moments by 0.3 μB on average, and gave an order to 10 of 11 that really have none. Its competing phases and elements may have used one too. Put on one zero, their energies agreed within 0.13 meV per atom in nine of ten, but about one magnetic run in fifty ended in another state."}, "notes": ["The moments are spins alone, and a site's is that within a sphere whose radius is about 0.4 of its atom's shortest bond.", "A label such as O2 counts that element's sites, in the structure's order.", "In our tests on oxides, the gap in r²SCAN with a U missed measured ones by 0.5 eV on average, and was about as often too wide as too narrow."], "caution": "Some of these results are doubtful; see the notes after them.", "values": {"magnetic_order": "antiferromagnetic", "kind_of_order_is_decided_in_this_method": true, "net_moment_μB_per_formula_unit": 0.0, "site_moments_μB": {"Fe": [4.08, -4.08], "O2": [0.06, -0.06]}, "list_of_orders": [{"order": "the ground state's order (spins opposed in 2/3 of the Fe–Fe pairs at 5.16 Å and none at 8.50 Å)", "energy_meV_per_magnetic_atom": -10.5}, {"order": "spins opposed in 2/3 of the Fe–Fe pairs at 5.16 Å and all at 8.50 Å", "energy_meV_per_magnetic_atom": -10.5}, {"order": "spins opposed in none of the Fe–Fe pairs at 5.16 Å and all at 8.50 Å", "energy_meV_per_magnetic_atom": 0.0}, {"order": "parallel spins", "energy_meV_per_magnetic_atom": 0}]}, "structure": {"cell": {"a": 5.165, "c": 8.5}, "sites": [["Cs", "1a", 0, 0, 0], ["Fe", "1b", 0, 0, 0.5], ["S", "2d", "1/3", "2/3", 0.3003], ["O", "2d", "1/3", "2/3", 0.1296], ["O", "6i", 0.1775, 0.8225, 0.3588]], "relaxed_in": "r²SCAN+U (U = 2.5 eV on Fe)", "starting_structure": "a calculated one from the Materials Cloud three-dimensional crystals database, as copied in the data set Massive Atomic Diversity"}, "ground_state": {"method": "r²SCAN+U", "program": "dft", "energy_above_hull_meV_per_atom": 28}, "notes_on_the_results": {"notes": ["By their coarse meshes of k-points, the list's energies can be several meV off.", "The crystal lies 28 meV per atom above another structure of this formula, one from the Materials Project in space group P-3.", "Spins are opposed in 2/3 of the Fe–Fe pairs at 5.16 Å. The spins form alternating (100) layers, 4.5 Å apart.", "This is the lowest state found from five collinear starts. The list's distances and energies, per Fe, are from rougher runs with fewer k-points, on the structure relaxed from parallel spins. With the full k-points, and relaxed only where that promised a gain, this state lies 10.5 meV per Fe below parallel spins. Relaxing this order promised next to no gain, so its structure is the one to which the parallel start relaxed. The list leaves out the state without moments, which lies at +3309.", "By our own fit to the orders' energies, the Fe–Fe pairs at 5.16 Å favour opposed spins, yet this order has 1/3 of them parallel. So a non-collinear order, which this search leaves out, is likely to be lower."]}}